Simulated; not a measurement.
{"formula": "Si2ON2", "space_group": "Cmc2_1", "property": "surface energy and band edges", "of": {"face": "(0 1 0)", "termination": "2 N, with 2 Si at 0.15 Å beneath it as cut"}, "method": {"name": "r²SCAN on a slab, with HSE06 for the band edges that are marked so", "program": "dft", "known_error": "In our tests on ten faces, ionisation energies were on average 0.4 eV off in HSE06 and 0.8 in r²SCAN, and up to 1.1 and 1.7 too low (MgO), and seven faces' affinities 0.3 and 0.4 eV off on average, and up to 0.9 and 1.2; the surface energy is untested."}, "notes": ["The band edges are the crystal's own, and leave out the face's states in the gap.", "The cut breaks 9.3 Si–N (1.73 Å) bonds per nm², for the two new faces together.", "The slab is bare and stoichiometric. A learned potential (PET-OMat) chose its cut and starting positions, from which r²SCAN relaxed it, with its middle held. A reconstruction may have been missed.", "The remaining notes are on the crystal's structure and ground state.", "The gap in r²SCAN is typically 20 to 30% too narrow, by our tests."], "caution": "Some of these results are doubtful; see the notes after them.", "values": {"surface_energy_J_per_m2": 2.27, "ionisation_energy_eV": 7.18, "electron_affinity_eV": 1.57, "ionisation_energy_hse06_eV": 7.83, "electron_affinity_hse06_eV": 1.23, "gap_at_face_eV": 3.76, "filled_surface_states_above_valence_top_eV": 0.38, "empty_surface_states_below_conduction_bottom_eV": 1.47, "tensile_surface_stress_averaged_over_directions_N_per_m": 0.8, "outer_atoms_move_out_from_slab_middle_A": {"N": 0.02}}, "structure": {"cell": {"a": 8.885, "b": 5.502, "c": 4.856}, "sites": [["Si", "8b", 0.1768, 0.1506, 0], ["O", "4a", 0, 0.2108, 0.0513], ["N", "8b", 0.2183, 0.1241, 0.6552]], "relaxed_in": "r²SCAN", "starting_structure": "a measured one from the Crystallography Open Database", "slab": {"atoms": 60, "thickness_A": 16.5, "surface_cell": {"a": 4.86, "b": 8.88, "gamma": 90.0}}}, "ground_state": {"method": "r²SCAN", "program": "dft", "energy_above_hull_meV_per_atom": 0, "magnetic_order": "none"}, "notes_on_the_results": {"notes": ["Those states suggest that broken Si–N bonds are left dangling, and a face that rebonds can have a far lower energy and other band edges."]}, "run_times": {"this_property": ["The learned potential PET-OMat, first guess at the structure, which DFT may not use (10 atoms): 8 s on 4 vCPUs (Intel Xeon).", "The learned potential PET-OMat, screening and relaxations of candidate slabs, 3 runs (at most 128 atoms): from 1.7 min (1 face) to 9.9 min (12 faces) on 16 vCPUs (AMD EPYC), summing to 14 min.", "r²SCAN relaxation in a fixed cell, 6 runs (cell with vacuum): from 30 s (40 atoms, 8 k-points, 5 steps) to 76 s (50 atoms, 12 k-points, 4 steps) on 16 vCPUs (AMD EPYC), summing to 5.0 min.", "r²SCAN single point, 9 runs: from 5 s (10 atoms, 135 k-points) to 42 s (40 atoms, 15 k-points, cell with vacuum) on 4 vCPUs (AMD EPYC), summing to 2.9 min.", "r²SCAN single point, 3 runs (cell with vacuum): from 16 s (50 atoms, 20 k-points) to 21 s (60 atoms, 15 k-points) on 16 vCPUs (AMD EPYC), summing to 55 s.", "r²SCAN single point with band energies, 3 runs (cell with vacuum): from 55 s to 68 s (both of those: 50 atoms, 20 k-points, bands at 28 k-points) on 16 vCPUs (AMD EPYC), summing to 3.1 min.", "r²SCAN single point with band energies, 2 runs (10 atoms, bands at 1 k-point): 4 s (64 k-points) and 5 s (60 k-points) on 4 vCPUs (AMD EPYC).", "HSE06 single point, 4 runs: from 19 s (10 atoms, 60 k-points) to 1.7 min (40 atoms, 6 k-points, cell with vacuum) on 16 vCPUs, summing to 5.0 min.", "Together these used 7.6 vCPU-hours.", "These runs were for 3 cuts of its faces together."]}}